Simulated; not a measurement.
{"formula": "Zn(NH3)CO3", "space_group": "Pna2_1", "property": "Bader charges", "method": {"name": "r²SCAN+rVV10, with Bader's analysis of the density", "program": "our DFT code", "known_error": "In our tests on over 100 crystals, our DFT code's and VASP's mean charges of an element differed by 0.01 e in the median, and by about 0.3 e at most, in perchlorates, where our DFT code's match a calculation with all the electrons."}, "notes": ["A Bader charge is not an oxidation state: in a salt it's usually smaller, and in an alloy it also counts how the atoms share the space.", "Our own script averages the atoms' charges, and gives any maximum of the density on a bond between two like atoms of a non-metal or metalloid to those atoms.", "The remaining notes are on the crystal's structure and ground state.", "The gap in r²SCAN+rVV10 is typically 20 to 30% too narrow, by our tests."], "caution": "The crystal's structure or ground state is in some doubt; see the notes after the results.", "values": {"mean_charges_e": {"Zn": 1.33, "C": 2.37, "O": -1.29, "N": -1.21, "H": 0.45}, "mean_basin_volumes_Å3": {"Zn": 11.3, "C": 3.3, "O": 15.9, "N": 16.8, "H": 3.3}}, "structure": {"cell": {"a": 9.197, "b": 7.543, "c": 5.256}, "sites": [["Zn", "4a", 0.1425, 0.1826, 0], ["C", "4a", 0.122, 0.8617, 0.2579], ["O", "4a", -0.0148, 0.8935, 0.2242], ["O", "4a", 0.1606, 0.7189, 0.3733], ["O", "4a", 0.2181, 0.9688, 0.1746], ["N", "4a", 0.0606, 0.3456, 0.2606], ["H", "4a", 0.0447, 0.6303, 0.7114], ["H", "4a", 0.0611, 0.2818, 0.4321], ["H", "4a", 0.1099, 0.4656, 0.2863]], "relaxed_in": "r²SCAN+rVV10", "starting_structure": "a calculated one from the Materials Project"}, "ground_state": {"method": "r²SCAN+rVV10", "program": "our DFT code", "energy_above_hull_meV_per_atom": 3, "magnetic_order": "none"}, "notes_on_the_results": {"notes": ["The basins leave out 2% of the cell, where the density is under 0.001 electrons per bohr³.", "The remaining notes are on the crystal's structure and ground state.", "The crystal's relaxation moved far from the starting structure."]}, "run_times": {"this_property": ["Our DFT code, r²SCAN+rVV10 single point with Bader charges (36 atoms, 120 k-points): 28 s on 16 vCPUs (AMD EPYC)."]}}